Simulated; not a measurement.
{"formula": "Ag5Se", "space_group": "Cmmm", "property": "electric field gradients and quadrupole couplings", "method": {"name": "r²SCAN", "program": "dft", "known_error": "In our tests on 74 crystals, 83 quadrupole couplings of various elements lay typically 10% from the measured ones, and within 25% four times in five, though small ones can be far off."}, "notes": ["The gradients are for atoms at rest. Vzz is the tensor's principal value of largest size. A site's number counts its element's sites in the structure's order."], "caution": "Some of these results are doubtful; see the notes after them.", "values": {"sites": {"Ag1": {"Vzz_1e21_V_per_m2": 3.29, "asymmetry": 0.14, "Vzz_axis": "along b"}, "Ag2": {"Vzz_1e21_V_per_m2": 1.4, "asymmetry": 0.33, "Vzz_axis": "along c"}, "Ag3": {"Vzz_1e21_V_per_m2": -0.98, "asymmetry": 0.31, "Vzz_axis": "along c"}, "Se": {"Vzz_1e21_V_per_m2": 3.76, "asymmetry": 0.27}}}, "structure": {"cell": {"a": 4.136, "b": 12.846, "c": 4.085}, "sites": [["Ag", "2a", 0, 0, 0], ["Ag", "4i", 0, 0.3279, 0], ["Ag", "4j", 0, 0.1699, 0.5], ["Se", "2c", 0.5, 0, 0.5]], "relaxed_in": "r²SCAN", "starting_structure": "a calculated one from the Alexandria database"}, "ground_state": {"method": "r²SCAN", "program": "dft", "energy_above_hull_meV_per_atom": 46, "magnetic_order": "none"}, "notes_on_the_results": {"notes": ["At Ag3, a coarser mesh of k-points changes the gradient by 6%.", "By Löwdin's projections, Ag1's d orbitals hold 9.90 electrons, and dxy + dx²−y² − (dxz + dyz)/2 − dz² is +0.02, with z along the axis of Vzz; Ag2's d orbitals hold 9.89 electrons, and dxy + dx²−y² − (dxz + dyz)/2 − dz² is 0.00, with z along the axis of Vzz; Ag3's d orbitals hold 9.89 electrons, and dxy + dx²−y² − (dxz + dyz)/2 − dz² is +0.01, with z along the axis of Vzz. These counts move charge from anions to cations, so they compare only between sites with like neighbours, and to about 0.03 electron. A positive imbalance makes Vzz more positive, but uneven p orbitals, which aren't counted, often outweigh it.", "At Se, a coarser mesh of k-points may change the gradient by up to a quarter, or by 0.04 × 10²¹ V/m² where it is small."]}, "run_times": {"this_property": ["r²SCAN single point with electric field gradients (6 atoms, 3,900 k-points): 19 s on 16 vCPUs (AMD EPYC).", "r²SCAN single point with electric field gradients (6 atoms, 1,650 k-points): 35 s on 4 vCPUs (AMD EPYC).", "r²SCAN single point (6 atoms, 768 k-points): 27 s on 4 vCPUs (AMD EPYC).", "Together these used 9.2 vCPU-minutes."]}}